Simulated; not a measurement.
{"formula": "Ba3Zn2Ga2", "space_group": "C2/m", "property": "electric field gradients and quadrupole couplings", "method": {"name": "r²SCAN", "program": "dft", "known_error": "In our tests on 74 crystals, 83 quadrupole couplings of various elements lay typically 10% from the measured ones, and within 25% four times in five, though small ones can be far off."}, "notes": ["The gradients are for atoms at rest. Vzz is the tensor's principal value of largest size. A coupling is the size of eQVzz/h, for the isotope's tabulated quadrupole moment Q (Stone, IAEA, INDC(NDS)-0833, 2021). A site's number counts its element's sites in the structure's order."], "caution": "Some of these results are doubtful; see the notes after them.", "structure": {"cell": {"a": 11.507, "b": 5.15, "c": 8.098, "beta": 109.12}, "sites": [["Ba", "2a", 0, 0, 0], ["Ba", "4i", 0.1906, 0, 0.6395], ["Zn", "4i", 0.3087, 0, 0.0798], ["Ga", "4i", 0.4968, 0, 0.6531]], "relaxed_in": "r²SCAN", "starting_structure": "a calculated one from the Alexandria database"}, "values": {"sites": {"Ba1": {"Vzz_1e21_V_per_m2": 4.13, "asymmetry": 0.34, "isotope": "137Ba", "quadrupole_coupling_size_MHz": 23.5, "highest_NQR_line_MHz": 12.0}, "Ba2": {"Vzz_1e21_V_per_m2": 8.93, "asymmetry": 0.23, "isotope": "137Ba", "quadrupole_coupling_size_MHz": 51.0, "highest_NQR_line_MHz": 25.7}, "Zn": {"Vzz_1e21_V_per_m2": 8.3, "asymmetry": 0.21, "isotope": "67Zn", "quadrupole_coupling_size_MHz": 24.5, "highest_NQR_line_MHz": 7.28}, "Ga": {"Vzz_1e21_V_per_m2": -4.02, "asymmetry": 0.61, "Vzz_axis": "at 34° to its shortest bond (to Ga)", "isotope": "69Ga", "quadrupole_coupling_size_MHz": 16.6, "highest_NQR_line_MHz": 8.79}}}, "ground_state": {"method": "r²SCAN", "program": "dft", "energy_above_hull_meV_per_atom": 61, "magnetic_order": "none"}, "notes_on_the_results": {"notes": ["By Löwdin's projections, Ga's p orbital along the axis of Vzz holds 0.89 electrons, and the two across it 0.81 each on average. These counts move charge from anions to cations, so they compare only between sites with like neighbours, and to about 0.03 electron. In our tests an imbalance of under 0.2 electron followed the gradient poorly.", "At Ba1, Ba2 and Zn, a coarser mesh of k-points may change the gradient by up to a quarter, or by 0.04 × 10²¹ V/m² where it is small."]}, "run_times": {"this_property": ["r²SCAN single point with electric field gradients, 2 runs (7 atoms): 20 s (972 k-points) and 32 s (1,920 k-points) on 16 vCPUs (AMD EPYC).", "r²SCAN single point (7 atoms, 450 k-points): 13 s on 16 vCPUs (AMD EPYC).", "Together these used 17 vCPU-minutes."]}}